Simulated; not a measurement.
{"formula": "Fe3Ni3Al2", "space_group": "Pmmm", "property": "orbital make-up of the electronic states", "method": {"name": "r²SCAN, with Löwdin's projections of the states", "program": "our DFT code", "known_error": "In our tests on 61 crystals, our DFT code and VASP agreed within 0.05 eV on a centre and 1 point on a share nine times in ten, but another choice of orbitals often changes a share by 10 to 60% of itself, and typically moves a centre by 0.1 eV, or by 0.3 for an early metal's d and 0.7 for a metal's p."}, "notes": ["Our DFT code projects the states on free atoms' orbitals, made orthogonal by Löwdin's method, and our own script averages over energy, so counts and shares are approximate.", "A shell's centre is the mean energy of the middle 80% of its filled states, over all its element's atoms, and its marks are the means around their 10% and 90% points. Its count includes its share of the bonds, so a formally empty shell has one too.", "Energies are from the Fermi level, and states are counted down to −12 eV, or −17 for Al 3p. A shell may have gaps between its marks, so its centre is a mean and needn't be a level. Weight in a distant band can pull a mark far out, and the centre too.", "Densities of states are of both spins, and are converged to about 5%, except beside narrow peaks and in dips. Those at the Fermi level are averaged over about 0.1 eV, so beside a steep edge they take in its tail.", "The rest of the states lies in shells that aren't named, such as most elements' outer s, or in no orbital, as between the atoms. Most metals' empty p shells aren't projected on, so their neighbours' counts and shares take in part of that weight.", "The remaining notes are on the crystal's structure and ground state.", "r²SCAN puts the magnetic metals Cr, Fe and Co too low in energy beside many of their compounds, so one that has been made can seem unstable, most of all where that element is among its competing phases.", "r²SCAN can give a metal moments that are too large, or that the real one lacks, and can choose the wrong order."], "structure": {"cell": {"a": 3.993, "b": 4.062, "c": 5.77}, "sites": [["Fe", "1a", 0, 0, 0], ["Fe", "2s", 0.5, 0, 0.248], ["Ni", "1c", 0, 0, 0.5], ["Ni", "1f", 0.5, 0.5, 0], ["Ni", "1h", 0.5, 0.5, 0.5], ["Al", "2r", 0, 0.5, 0.2536]], "relaxed_in": "r²SCAN", "starting_structure": "a calculated one from the Alexandria database"}, "values": {"filled_shells": {"Fe 3d": {"electrons_per_atom": 6.7, "centre_eV": -3.0, "lower_mark_eV": -5.1, "upper_mark_eV": -0.9}, "Ni 3d": {"electrons_per_atom": 8.9, "centre_eV": -2.57, "lower_mark_eV": -4.3, "upper_mark_eV": -1.2}, "Al 3p": {"electrons_per_atom": 2.6, "centre_eV": -4.28, "lower_mark_eV": -7.5, "upper_mark_eV": -1.3}}, "states_at_the_fermi_level_per_eV_per_atom": 0.66, "mean_states_per_eV_per_atom_in_ranges_from_the_fermi_level": {"−1.5 to 0 eV": 0.72, "−0.3 to 0 eV": 0.62, "0 to 0.3 eV": 0.77, "0 to 1.5 eV": 0.66}, "shares_at_the_fermi_level_percent": {"Ni 3d": 39, "Fe 3d": 39, "Al 3p": 9, "the rest": 12}, "states_at_the_fermi_level_per_eV_per_atom_of_its_element": {"Fe 3d": 0.7, "Ni 3d": 0.7, "Al 3p": 0.24}}, "ground_state": {"method": "r²SCAN", "program": "our DFT code", "energy_above_hull_meV_per_atom": 75, "magnetic_order": "ferromagnetic"}, "notes_on_the_results": {"notes": ["Within 1.5 eV of the Fermi level the density of states, per eV and atom and averaged over about 0.1 eV, is highest (1.07) at the lower end of that range. Within 1.5 eV of the Fermi level it is lowest (0.40) at −0.40 eV."]}, "run_times": {"this_property": ["Our DFT code, r²SCAN single point with density of states (8 atoms, 486 k-points, 3,264-point k-mesh for the density of states, spin-polarised): 27 s on 16 vCPUs (AMD EPYC)."]}}